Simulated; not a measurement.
{"material": "amorphous Nb₀.₉Y₀.₁O₂.₄ on InAs", "family": "amorphous insulators on silicon, germanium and other cubic channels", "design": {"channel": "InAs", "host": "Nb", "guest": "Y", "share": 0.1, "nitrogen": 0}, "what": "one periodic stack of amorphous Nb₀.₉Y₀.₁O₂.₄ and InAs(001), with two interfaces", "formula": "In48Nb38Y4As40O113", "method": "A stack is periodic, with two abrupt interfaces on InAs(001), and has no native oxide, interlayer, hydrogen or fixed charge. Both of the channel's faces end in In. The insulator has just enough extra anions to take the electrons of the faces' cut bonds. The insulator was melted and quenched between the faces by the learned potential PET-MAD, with every mass set to 25 u, under restraints that keep the channel whole, its back bonds free of anions, the anions apart and the film unpolarised. Then r²SCAN relaxed it for up to about eight steps at one k-point, with the channel's inner planes held, and lined up the two sides by the potentials at their atoms. The insulator's edges are medians over 6 cells of the glass alone, which PET-MAD quenched and r²SCAN relaxed. They are from PBE0 with 1/ε∞ of exact exchange, in one snapshot of PET-MAD's zero-point and 300 K vibrations. The channel's edges are HSE06's at r²SCAN's lattice, with the valence edge raised as spin–orbit coupling raises r²SCAN's. The code is our DFT code, but for the channel's lattice and spin–orbit shift and the glass's ε∞, which are VASP's.", "check_against_measurements": {"summary": "This method failed its check, against internal photoemission from one group on 12 channels and photoemission from seven groups on silicon. Between channels, a change in the insulator's conduction edge over the channel's valence edge was 0.68 eV off (root mean square), where 0.5 was allowed and predicting no change gives 0.70. A change of insulator was 0.69 eV off for electrons, against 0.64, and 0.87 for holes, against 0.92. Without silica, both were about twice as far off as predicting no change. Against internal photoemission, the conduction edges of insulators other than silica lay 0.5 eV too low on silicon, on average, and 0.5 eV too high on germanium. Barriers for holes were 0.7 eV too high on average, and Al₂O₃'s and HfO₂'s on silicon 0.9 to 2.3 eV too high. Nine of the alloy channels weren't compared, SiGe among them. The channel's gap, which the barrier for electrons subtracts, is unchecked, as are the density, the permittivity and the bonds.", "properties": {}}, "caveats": ["The potential feels no long-range field, and it sets where the ions near the interface end up, and so the interface's dipole. Melting eight pairs again in r²SCAN moved their mean barriers by up to 0.7 eV, and the standard errors leave that out.", "A stack has a gap if r²SCAN gives it over 0.3 eV at its one k-point. The others are averaged in, and the mean is unsound if they are the majority.", "By our own rule, a cell is partly crystallised if its cations' strongest Bragg peak is over half a perfect crystal's. Glassy ones have 0.15 to 0.4 of it, and some lie between.", "The hybrid's gaps of these glasses can miss those of real films by about 2 eV either way. Silica's is 9.9 eV against a measured 8.9 (Afanas'ev and Stesmans, 2000)."], "this_stack": {"electron_barrier_ev": 2.069, "hole_barrier_ev": 3.205, "r2scan_gap_at_one_k_point_ev": 1.288}, "mean_of_all_stacks": {"electron_barrier_ev": 2.143, "hole_barrier_ev": 3.132, "percent_with_a_gap": 100.0}, "partly_crystallised": false, "strongest_bragg_peak_of_the_cations": 0.23, "mean_atom_of_the_channel_faces": {"bonds_to_insulator_anions": 2.5, "bonds_to_insulator_cations": 0.125, "bonds_along_the_face": 0.0, "share_with_under_four_bonds": 0.0}, "largest_force_left_ev_angstrom": 0.081, "quench_ps": 13.8, "structure_from_learned_potential": {"lattice_angstrom": [[12.219, 0.0, 0.0], [0.0, 12.219, 0.0], [0.0, 0.0, 37.612]], "sites_fractional": [["In", 0.0377, 0.0385, 0.4021], ["In", 0.2605, 0.2597, 0.3946], ["In", 0.9844, 0.4563, 0.4078], ["In", 0.2552, 0.7727, 0.4195], ["In", 0.5129, 0.0426, 0.4116], ["In", 0.7376, 0.2722, 0.4079], ["In", 0.4905, 0.5057, 0.4044], ["In", 0.7846, 0.7697, 0.4029], ["As", 0.1223, 0.3781, 0.3603], ["As", 0.3877, 0.1227, 0.3609], ["As", 0.1331, 0.8748, 0.3677], ["As", 0.3626, 0.6397, 0.3694], ["As", 0.6216, 0.3851, 0.3624], ["As", 0.8742, 0.1389, 0.3688], ["As", 0.6287, 0.8866, 0.3707], ["As", 0.8889, 0.6183, 0.3656], ["In", 0.9971, 0.2475, 0.323], ["In", 0.2513, 0.9962, 0.3245], ["In", 0.0047, 0.7521, 0.3255], ["In", 0.2552, 0.51, 0.3247], ["In", 0.5069, 0.2545, 0.3225], ["In", 0.7535, 0.0028, 0.3266], ["In", 0.504, 0.7541, 0.328], ["In", 0.7557, 0.5075, 0.3244], ["As", 0.125, 0.125, 0.2843], ["As", 0.375, 0.375, 0.2843], ["As", 0.125, 0.625, 0.2843], ["As", 0.375, 0.875, 0.2843], ["As", 0.625, 0.125, 0.2843], ["As", 0.875, 0.375, 0.2843], ["As", 0.625, 0.625, 0.2843], ["As", 0.875, 0.875, 0.2843], ["In", 0.0, 0.0, 0.2436], ["In", 0.25, 0.25, 0.2436], ["In", 0.0, 0.5, 0.2436], ["In", 0.25, 0.75, 0.2436], ["In", 0.5, 0.0, 0.2436], ["In", 0.75, 0.25, 0.2436], ["In", 0.5, 0.5, 0.2436], ["In", 0.75, 0.75, 0.2436], ["As", 0.125, 0.375, 0.203], ["As", 0.375, 0.125, 0.203], ["As", 0.125, 0.875, 0.203], ["As", 0.375, 0.625, 0.203], ["As", 0.625, 0.375, 0.203], ["As", 0.875, 0.125, 0.203], ["As", 0.625, 0.875, 0.203], ["As", 0.875, 0.625, 0.203], ["In", 0.0, 0.25, 0.1624], ["In", 0.25, 0.0, 0.1624], ["In", 0.0, 0.75, 0.1624], ["In", 0.25, 0.5, 0.1624], ["In", 0.5, 0.25, 0.1624], ["In", 0.75, 0.0, 0.1624], ["In", 0.5, 0.75, 0.1624], ["In", 0.75, 0.5, 0.1624], ["As", 0.125, 0.125, 0.1218], ["As", 0.375, 0.375, 0.1218], ["As", 0.125, 0.625, 0.1218], ["As", 0.375, 0.875, 0.1218], ["As", 0.625, 0.125, 0.1218], ["As", 0.875, 0.375, 0.1218], ["As", 0.625, 0.625, 0.1218], ["As", 0.875, 0.875, 0.1218], ["In", 0.9977, 0.0039, 0.0827], ["In", 0.2466, 0.2554, 0.082], ["In", 0.0062, 0.4913, 0.0825], ["In", 0.2506, 0.752, 0.0814], ["In", 0.4956, 0.004, 0.0829], ["In", 0.7381, 0.2675, 0.0795], ["In", 0.4864, 0.5123, 0.0822], ["In", 0.7407, 0.7595, 0.0833], ["As", 0.1344, 0.381, 0.0377], ["As", 0.3633, 0.1228, 0.0429], ["As", 0.1309, 0.8861, 0.0424], ["As", 0.3752, 0.6399, 0.0362], ["As", 0.5996, 0.3906, 0.0417], ["As", 0.8878, 0.1428, 0.0438], ["As", 0.6143, 0.8787, 0.0426], ["As", 0.8713, 0.6227, 0.0502], ["In", 0.0346, 0.2299, 0.9997], ["In", 0.2638, 0.9924, 0.9964], ["In", 0.0038, 0.7444, 0.0144], ["In", 0.2359, 0.5291, 0.9965], ["In", 0.4909, 0.2295, 0.0004], ["In", 0.736, 0.0308, 0.0131], ["In", 0.5039, 0.7584, 0.9914], ["In", 0.7321, 0.5314, 0.0071], ["O", 0.5757, 0.4162, 0.4537], ["O", 0.4707, 0.8335, 0.5043], ["O", 0.7013, 0.9297, 0.8777], ["O", 0.6837, 0.8182, 0.8107], ["O", 0.1798, 0.5562, 0.8533], ["O", 0.0808, 0.9911, 0.4594], ["O", 0.1015, 0.5224, 0.9157], ["O", 0.474, 0.5836, 0.5149], ["O", 0.5842, 0.1975, 0.4297], ["O", 0.0605, 0.6567, 0.6332], ["O", 0.0925, 0.8752, 0.7681], ["O", 0.0589, 0.3173, 0.8166], ["O", 0.9761, 0.5252, 0.8171], ["O", 0.1743, 0.1862, 0.4894], ["O", 0.4406, 0.9698, 0.8963], ["O", 0.9579, 0.3856, 0.8805], ["O", 0.6044, 0.4164, 0.7975], ["Nb", 0.6972, 0.541, 0.7994], ["O", 0.4047, 0.908, 0.5918], ["O", 0.0846, 0.6138, 0.9844], ["O", 0.1795, 0.1288, 0.4197], ["O", 0.5995, 0.861, 0.6403], ["O", 0.7724, 0.3302, 0.912], ["O", 0.314, 0.7813, 0.5412], ["O", 0.3116, 0.7301, 0.6326], ["O", 0.9617, 0.0756, 0.9347], ["O", 0.6082, 0.472, 0.5771], ["O", 0.7825, 0.9435, 0.9681], ["O", 0.9818, 0.2957, 0.9517], ["O", 0.6533, 0.1702, 0.9957], ["Nb", 0.714, 0.7932, 0.7599], ["Nb", 0.989, 0.8279, 0.8828], ["Nb", 0.9111, 0.2427, 0.9129], ["Nb", 0.6555, 0.5963, 0.5978], ["O", 0.9134, 0.869, 0.424], ["O", 0.6218, 0.6083, 0.4219], ["O", 0.5995, 0.858, 0.953], ["O", 0.7904, 0.4106, 0.8284], ["O", 0.2605, 0.7102, 0.7977], ["Nb", 0.1385, 0.2508, 0.8532], ["Nb", 0.0098, 0.8551, 0.4624], ["Nb", 0.7096, 0.7783, 0.66], ["O", 0.3193, 0.6639, 0.8851], ["O", 0.4652, 0.3025, 0.5023], ["Nb", 0.7558, 0.7849, 0.9536], ["O", 0.8155, 0.5051, 0.7688], ["O", 0.5759, 0.9728, 0.4561], ["O", 0.1019, 0.536, 0.4374], ["O", 0.7697, 0.3802, 0.9846], ["O", 0.8159, 0.5611, 0.6119], ["O", 0.8743, 0.8882, 0.9145], ["O", 0.1204, 0.7454, 0.4587], ["O", 0.1106, 0.4209, 0.5038], ["O", 0.4196, 0.4859, 0.8851], ["O", 0.5492, 0.8317, 0.7477], ["Nb", 0.939, 0.5985, 0.7432], ["Nb", 0.7, 0.291, 0.8064], ["O", 0.8018, 0.2007, 0.4531], ["O", 0.7465, 0.7178, 0.9101], ["Nb", 0.4379, 0.8948, 0.723], ["O", 0.366, 0.6976, 0.454], ["O", 0.5502, 0.3185, 0.9557], ["O", 0.9764, 0.6077, 0.5024], ["O", 0.8487, 0.7232, 0.763], ["O", 0.4903, 0.0408, 0.73], ["O", 0.8958, 0.739, 0.9707], ["O", 0.3147, 0.8673, 0.7485], ["O", 0.6445, 0.1948, 0.7685], ["Nb", 0.169, 0.7589, 0.6515], ["Nb", 0.9192, 0.673, 0.6123], ["O", 0.9165, 0.6169, 0.6984], ["Nb", 0.0002, 0.6109, 0.9406], ["O", 0.2399, 0.6102, 0.5076], ["O", 0.7196, 0.612, 0.8429], ["O", 0.5604, 0.7329, 0.873], ["O", 0.2908, 0.005, 0.5116], ["O", 0.8444, 0.7911, 0.6356], ["O", 0.6575, 0.2168, 0.8447], ["O", 0.6319, 0.0607, 0.9234], ["O", 0.6193, 0.5316, 0.9111], ["O", 0.9369, 0.6128, 0.8835], ["O", 0.7255, 0.8003, 0.7081], ["Nb", 0.2404, 0.7326, 0.8452], ["Nb", 0.062, 0.2848, 0.4877], ["Nb", 0.2539, 0.0605, 0.4619], ["O", 0.0517, 0.1924, 0.8879], ["O", 0.382, 0.1424, 0.4527], ["Nb", 0.7926, 0.193, 0.5007], ["O", 0.8452, 0.2632, 0.7858], ["O", 0.7311, 0.0546, 0.5108], ["O", 0.7296, 0.957, 0.7578], ["Nb", 0.2738, 0.5024, 0.8963], ["O", 0.1772, 0.7616, 0.7018], ["O", 0.8177, 0.4326, 0.4288], ["O", 0.0776, 0.6493, 0.7552], ["O", 0.1489, 0.1263, 0.9752], ["Nb", 0.5029, 0.6193, 0.9018], ["O", 0.7037, 0.299, 0.5163], ["Y", 0.8242, 0.7008, 0.5179], ["O", 0.441, 0.106, 0.9616], ["O", 0.8721, 0.5354, 0.9446], ["O", 0.9337, 0.7115, 0.5677], ["O", 0.9347, 0.8418, 0.5025], ["O", 0.2909, 0.8813, 0.8497], ["O", 0.3731, 0.3602, 0.4252], ["O", 0.6988, 0.8238, 0.5048], ["Y", 0.58, 0.4362, 0.5197], ["O", 0.0697, 0.9554, 0.8854], ["O", 0.4652, 0.667, 0.9455], ["O", 0.4229, 0.8509, 0.6765], ["Nb", 0.6165, 0.9445, 0.5018], ["Nb", 0.6961, 0.283, 0.9575], ["O", 0.5153, 0.6869, 0.6034], ["O", 0.941, 0.2268, 0.5149], ["Nb", 0.377, 0.6884, 0.5029], ["Nb", 0.4468, 0.805, 0.6245], ["Nb", 0.1775, 0.7745, 0.7538], ["O", 0.4015, 0.8995, 0.9767], ["O", 0.0212, 0.312, 0.4425], ["Nb", 0.7297, 0.5472, 0.4497], ["O", 0.418, 0.1197, 0.8497], ["O", 0.2958, 0.9323, 0.4399], ["Nb", 0.7948, 0.0231, 0.9187], ["Nb", 0.4786, 0.2884, 0.4548], ["O", 0.5231, 0.9983, 0.539], ["O", 0.8026, 0.1645, 0.9485], ["O", 0.1588, 0.9243, 0.9546], ["O", 0.9913, 0.4357, 0.7499], ["O", 0.5623, 0.0127, 0.8075], ["Nb", 0.7103, 0.7876, 0.8578], ["O", 0.2873, 0.4929, 0.9451], ["O", 0.2475, 0.088, 0.9058], ["Nb", 0.1077, 0.5722, 0.4848], ["O", 0.2235, 0.3562, 0.8767], ["O", 0.8661, 0.7999, 0.8521], ["O", 0.1312, 0.8873, 0.6386], ["Nb", 0.4965, 0.9811, 0.9423], ["O", 0.6605, 0.6408, 0.652], ["Nb", 0.6081, 0.0467, 0.7642], ["Nb", 0.3088, 0.0332, 0.864], ["Nb", 0.9338, 0.3896, 0.7917], ["O", 0.2062, 0.1265, 0.8358], ["O", 0.8143, 0.6734, 0.4516], ["Nb", 0.3859, 0.9175, 0.538], ["Y", 0.782, 0.5057, 0.8918], ["Nb", 0.0306, 0.5123, 0.8632], ["O", 0.0471, 0.7498, 0.9213], ["O", 0.834, 0.1215, 0.8831], ["O", 0.7166, 0.5431, 0.4991], ["O", 0.6791, 0.6821, 0.9843], ["O", 0.0938, 0.7583, 0.8492], ["O", 0.6415, 0.6484, 0.7702], ["Nb", 0.1117, 0.0428, 0.9306], ["O", 0.7067, 0.6843, 0.5643], ["Y", 0.5827, 0.0647, 0.8636]]}, "structure_after_r2scan": {"lattice_angstrom": [[12.219, 0.0, 0.0], [0.0, 12.219, 0.0], [0.0, 0.0, 37.612]], "sites_fractional": [["In", 0.0377, 0.0338, 0.4026], ["In", 0.2638, 0.2528, 0.3943], ["In", 0.9816, 0.4441, 0.4078], ["In", 0.2537, 0.7686, 0.4183], ["In", 0.5062, 0.029, 0.4115], ["In", 0.7337, 0.2637, 0.4092], ["In", 0.48, 0.4974, 0.3971], ["In", 0.7828, 0.7601, 0.4036], ["As", 0.1231, 0.3719, 0.3607], ["As", 0.3875, 0.1156, 0.3601], ["As", 0.1299, 0.8713, 0.3672], ["As", 0.3572, 0.6403, 0.3665], ["As", 0.6229, 0.3776, 0.3614], ["As", 0.8725, 0.1334, 0.37], ["As", 0.6275, 0.8783, 0.3713], ["As", 0.89, 0.6128, 0.3659], ["In", 0.9943, 0.2438, 0.3238], ["In", 0.2476, 0.9938, 0.3245], ["In", 0.0016, 0.7493, 0.3257], ["In", 0.2506, 0.5057, 0.3242], ["In", 0.5038, 0.2507, 0.3225], ["In", 0.7511, 0.9992, 0.3274], ["In", 0.5033, 0.7526, 0.3273], ["In", 0.7543, 0.5058, 0.3247], ["As", 0.125, 0.125, 0.2843], ["As", 0.375, 0.375, 0.2843], ["As", 0.125, 0.625, 0.2843], ["As", 0.375, 0.875, 0.2843], ["As", 0.625, 0.125, 0.2843], ["As", 0.875, 0.375, 0.2843], ["As", 0.625, 0.625, 0.2843], ["As", 0.875, 0.875, 0.2843], ["In", 0.0, 0.0, 0.2436], ["In", 0.25, 0.25, 0.2436], ["In", 0.0, 0.5, 0.2436], ["In", 0.25, 0.75, 0.2436], ["In", 0.5, 0.0, 0.2436], ["In", 0.75, 0.25, 0.2436], ["In", 0.5, 0.5, 0.2436], ["In", 0.75, 0.75, 0.2436], ["As", 0.125, 0.375, 0.203], ["As", 0.375, 0.125, 0.203], ["As", 0.125, 0.875, 0.203], ["As", 0.375, 0.625, 0.203], ["As", 0.625, 0.375, 0.203], ["As", 0.875, 0.125, 0.203], ["As", 0.625, 0.875, 0.203], ["As", 0.875, 0.625, 0.203], ["In", 0.0, 0.25, 0.1624], ["In", 0.25, 0.0, 0.1624], ["In", 0.0, 0.75, 0.1624], ["In", 0.25, 0.5, 0.1624], ["In", 0.5, 0.25, 0.1624], ["In", 0.75, 0.0, 0.1624], ["In", 0.5, 0.75, 0.1624], ["In", 0.75, 0.5, 0.1624], ["As", 0.125, 0.125, 0.1218], ["As", 0.375, 0.375, 0.1218], ["As", 0.125, 0.625, 0.1218], ["As", 0.375, 0.875, 0.1218], ["As", 0.625, 0.125, 0.1218], ["As", 0.875, 0.375, 0.1218], ["As", 0.625, 0.625, 0.1218], ["As", 0.875, 0.875, 0.1218], ["In", 0.9987, 0.0024, 0.0821], ["In", 0.2469, 0.2543, 0.0811], ["In", 0.006, 0.4916, 0.0819], ["In", 0.2505, 0.7511, 0.0806], ["In", 0.4964, 0.002, 0.0818], ["In", 0.7394, 0.2643, 0.0796], ["In", 0.4877, 0.5105, 0.0817], ["In", 0.7415, 0.7583, 0.0827], ["As", 0.1316, 0.3775, 0.0359], ["As", 0.3585, 0.116, 0.0415], ["As", 0.127, 0.8805, 0.0403], ["As", 0.3733, 0.6355, 0.035], ["As", 0.5967, 0.3819, 0.0414], ["As", 0.8846, 0.1374, 0.0424], ["As", 0.6122, 0.8729, 0.0409], ["As", 0.8683, 0.6189, 0.0484], ["In", 0.0299, 0.2246, 0.9986], ["In", 0.2617, 0.9813, 0.9943], ["In", 0.0007, 0.7374, 0.0115], ["In", 0.2322, 0.5264, 0.9948], ["In", 0.4873, 0.221, 0.9989], ["In", 0.7356, 0.0225, 0.011], ["In", 0.5033, 0.7482, 0.9893], ["In", 0.7285, 0.5208, 0.0071], ["O", 0.5989, 0.3859, 0.4553], ["O", 0.4718, 0.818, 0.5028], ["O", 0.6942, 0.9154, 0.8742], ["O", 0.6817, 0.7974, 0.8085], ["O", 0.1668, 0.5718, 0.8531], ["O", 0.0833, 0.9801, 0.4583], ["O", 0.0936, 0.5043, 0.9142], ["O", 0.4755, 0.5641, 0.5101], ["O", 0.5809, 0.1825, 0.4257], ["O", 0.0613, 0.615, 0.6303], ["O", 0.0824, 0.8609, 0.7589], ["O", 0.0299, 0.2716, 0.8098], ["O", 0.9828, 0.4891, 0.814], ["O", 0.1755, 0.1758, 0.4879], ["O", 0.437, 0.9632, 0.8946], ["O", 0.9493, 0.3629, 0.8772], ["O", 0.5961, 0.4025, 0.7916], ["Nb", 0.6933, 0.5247, 0.7958], ["O", 0.4026, 0.8894, 0.5905], ["O", 0.0807, 0.608, 0.9811], ["O", 0.1797, 0.1226, 0.4184], ["O", 0.6017, 0.8413, 0.6342], ["O", 0.7661, 0.3172, 0.9105], ["O", 0.3158, 0.7654, 0.5389], ["O", 0.3071, 0.7119, 0.6296], ["O", 0.9559, 0.0645, 0.9331], ["O", 0.6, 0.4504, 0.5776], ["O", 0.781, 0.9313, 0.9663], ["O", 0.9771, 0.285, 0.9497], ["O", 0.649, 0.1603, 0.9937], ["Nb", 0.7156, 0.7793, 0.7582], ["Nb", 0.9854, 0.8229, 0.8796], ["Nb", 0.9065, 0.23, 0.9115], ["Nb", 0.652, 0.5744, 0.5969], ["O", 0.913, 0.8556, 0.4242], ["O", 0.6012, 0.5826, 0.4246], ["O", 0.5977, 0.8476, 0.9506], ["O", 0.7856, 0.3888, 0.8208], ["O", 0.255, 0.706, 0.7954], ["Nb", 0.1185, 0.2387, 0.8489], ["Nb", 0.0106, 0.8435, 0.4622], ["Nb", 0.7054, 0.7605, 0.6576], ["O", 0.3166, 0.6613, 0.8836], ["O", 0.4635, 0.2902, 0.5004], ["Nb", 0.7536, 0.7728, 0.9512], ["O", 0.8142, 0.4962, 0.7652], ["O", 0.5761, 0.9613, 0.4556], ["O", 0.106, 0.521, 0.4357], ["O", 0.7685, 0.3722, 0.9828], ["O", 0.8096, 0.536, 0.6114], ["O", 0.8688, 0.878, 0.9114], ["O", 0.1204, 0.7341, 0.4565], ["O", 0.1041, 0.4093, 0.5023], ["O", 0.4045, 0.4741, 0.8814], ["O", 0.5462, 0.8307, 0.7498], ["Nb", 0.9377, 0.5807, 0.7391], ["Nb", 0.6852, 0.2733, 0.799], ["O", 0.7893, 0.1967, 0.4565], ["O", 0.7434, 0.7033, 0.9075], ["Nb", 0.4355, 0.8763, 0.7205], ["O", 0.3642, 0.6887, 0.4517], ["O", 0.5478, 0.3116, 0.9545], ["O", 0.9735, 0.598, 0.497], ["O", 0.8494, 0.71, 0.7583], ["O", 0.4792, 0.023, 0.7268], ["O", 0.8969, 0.7299, 0.9663], ["O", 0.3079, 0.8493, 0.7431], ["O", 0.6266, 0.1688, 0.7646], ["Nb", 0.1626, 0.7227, 0.6487], ["Nb", 0.9176, 0.643, 0.612], ["O", 0.9188, 0.6024, 0.6941], ["Nb", 0.9954, 0.5997, 0.9376], ["O", 0.2407, 0.5972, 0.505], ["O", 0.7181, 0.5924, 0.8392], ["O", 0.5573, 0.7139, 0.8699], ["O", 0.2933, 0.9903, 0.5089], ["O", 0.8419, 0.7637, 0.6339], ["O", 0.6531, 0.2034, 0.8392], ["O", 0.6293, 0.0491, 0.9211], ["O", 0.6122, 0.5128, 0.9059], ["O", 0.9337, 0.5905, 0.8789], ["O", 0.7085, 0.7839, 0.706], ["Nb", 0.2314, 0.7305, 0.8425], ["Nb", 0.0599, 0.2711, 0.4873], ["Nb", 0.2557, 0.0523, 0.4609], ["O", 0.0492, 0.1786, 0.8874], ["O", 0.3807, 0.1371, 0.4503], ["Nb", 0.7904, 0.1772, 0.5037], ["O", 0.8246, 0.2497, 0.7742], ["O", 0.7306, 0.0366, 0.5109], ["O", 0.7293, 0.9413, 0.7566], ["Nb", 0.2635, 0.5094, 0.8938], ["O", 0.1761, 0.7301, 0.6986], ["O", 0.8147, 0.4234, 0.4259], ["O", 0.0738, 0.6311, 0.7538], ["O", 0.1426, 0.1192, 0.9734], ["Nb", 0.4972, 0.6039, 0.8992], ["O", 0.7038, 0.279, 0.523], ["Y", 0.8222, 0.6825, 0.516], ["O", 0.4417, 0.0951, 0.9604], ["O", 0.8672, 0.5257, 0.9413], ["O", 0.9312, 0.679, 0.567], ["O", 0.9355, 0.8258, 0.5021], ["O", 0.2863, 0.8779, 0.8478], ["O", 0.3853, 0.3587, 0.4225], ["O", 0.6994, 0.8064, 0.5027], ["Y", 0.5813, 0.4161, 0.52], ["O", 0.0645, 0.9502, 0.8836], ["O", 0.4694, 0.6536, 0.9433], ["O", 0.4337, 0.822, 0.6747], ["Nb", 0.6171, 0.9275, 0.5008], ["Nb", 0.6928, 0.2739, 0.9567], ["O", 0.5108, 0.6661, 0.6003], ["O", 0.9419, 0.2096, 0.5142], ["Nb", 0.3797, 0.6723, 0.5], ["Nb", 0.4447, 0.7831, 0.622], ["Nb", 0.171, 0.7577, 0.7499], ["O", 0.3974, 0.8871, 0.9736], ["O", 0.0158, 0.2976, 0.4423], ["Nb", 0.7185, 0.5267, 0.4497], ["O", 0.4158, 0.1113, 0.847], ["O", 0.3012, 0.9282, 0.4364], ["Nb", 0.7908, 0.0132, 0.9175], ["Nb", 0.4847, 0.2788, 0.4531], ["O", 0.5228, 0.98, 0.5384], ["O", 0.7981, 0.1532, 0.9473], ["O", 0.1569, 0.9156, 0.9517], ["O", 0.9835, 0.4179, 0.7445], ["O", 0.5571, 0.9905, 0.8068], ["Nb", 0.7073, 0.7729, 0.8564], ["O", 0.2823, 0.5021, 0.9423], ["O", 0.2449, 0.0808, 0.9049], ["Nb", 0.108, 0.5595, 0.4827], ["O", 0.1832, 0.3696, 0.8657], ["O", 0.8619, 0.7854, 0.8497], ["O", 0.1087, 0.8446, 0.6348], ["Nb", 0.4935, 0.9698, 0.9408], ["O", 0.6536, 0.6237, 0.6505], ["Nb", 0.5974, 0.0182, 0.7624], ["Nb", 0.3071, 0.0272, 0.8633], ["Nb", 0.9217, 0.3649, 0.7855], ["O", 0.2048, 0.1237, 0.8351], ["O", 0.7968, 0.6585, 0.4499], ["Nb", 0.3859, 0.9018, 0.5367], ["Y", 0.778, 0.4898, 0.8894], ["Nb", 0.0297, 0.4899, 0.8608], ["O", 0.0448, 0.7343, 0.9148], ["O", 0.8282, 0.1088, 0.8812], ["O", 0.7188, 0.5225, 0.4992], ["O", 0.6802, 0.6716, 0.982], ["O", 0.0875, 0.7696, 0.8423], ["O", 0.6411, 0.6338, 0.7663], ["Nb", 0.1081, 0.037, 0.9297], ["O", 0.7031, 0.658, 0.5623], ["Y", 0.5797, 0.0552, 0.8618]]}, "definitions": "The barrier for holes is the channel's valence edge less the insulator's, and that for electrons is the insulator's conduction edge less the channel's. By our own rule, the glass's valence edge passes over one filled level for every 20 anions, which in oxides usually puts it 0.2 to 0.7 eV under the highest, and with nitrogen can put it further. Its conduction edge passes over up to as many empty levels that are spread over fewer than ten atoms.", "run_times": ["r²SCAN and HSE06 on the channel's crystal in our DFT code (8 atoms): 52 s on 16 vCPUs (AMD EPYC).", "melt, quench and vibrations of the glass with PET-MAD, 6 runs (102 atoms): 856 to 2,174 s each on 4 vCPUs (AMD EPYC, Intel Xeon).", "r²SCAN relaxation of the glass in our DFT code, 6 runs (102 atoms): 284 to 1,594 s each on 16 vCPUs (Intel Xeon).", "levels of the glass in our DFT code, once with HSE06 and twice with dielectric-dependent PBE0, 6 runs (102 atoms): 407 to 1,125 s each on 16 vCPUs (AMD EPYC, Intel Xeon).", "melt and quench of the insulator on the channel with PET-MAD, 10 runs (243 atoms): 661 to 1,520 s each on 16 vCPUs (AMD EPYC, Intel Xeon).", "r²SCAN relaxation of the stack in our DFT code, 10 runs (243 atoms): 390 to 899 s each on 16 vCPUs (AMD EPYC, Intel Xeon)."]}